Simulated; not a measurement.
{"formula": "K2AuVS4", "space_group": "Fddd", "property": "relaxed structure and formation energy", "method": {"name": "r²SCAN+rVV10", "program": "dft"}, "notes": ["A learned potential took the relaxation's first steps, and DFT finished it. No distortion of lower symmetry was looked for, except any that an order of spins or orbitals brings, so the crystal may be unstable against one.", "The values with spin–orbit coupling rest on a further run, with no atom moved. All the others leave it out.", "The hull is built from a list of measured and predicted phases of these elements, in the same method. Most of those were relaxed by a learned potential and then loosely by DFT, which in a few left the potential's cell as it was.", "In our tests the cohesive energies of 22 transition metals missed by 0.4 eV per atom on average, and a compound carries its elements' errors in proportion.", "The formation energy is relative to bcc K, fcc Au, bcc V and orthorhombic S₈.", "Our list of phases has no other structure of this formula, so none was compared."], "caution": "Some of these results are doubtful; see the notes after them.", "structure": {"origin_choice": 2, "cell": {"a": 5.604, "b": 12.783, "c": 22.672}, "sites": [["K", "16g", 0.125, 0.125, 0.3037], ["Au", "8a", 0.125, 0.125, 0.125], ["V", "8b", 0.125, 0.125, 0.625], ["S", "32h", 0.0855, 0.2726, 0.8181]], "relaxed_in": "r²SCAN+rVV10", "before_relaxation": {"source": "a calculated one from the Alexandria database", "space_group": "Fddd", "origin_choice": 2, "cell": {"a": 5.668, "b": 13.177, "c": 23.199}, "sites": [["K", "16g", 0.125, 0.125, 0.3046], ["Au", "8a", 0.125, 0.125, 0.125], ["V", "8b", 0.125, 0.125, 0.625], ["S", "32h", 0.0835, 0.275, 0.8188]]}}, "values": {"formation_energy_eV_per_atom": -1.026, "energy_above_hull_meV_per_atom": 58, "cohesive_energy_eV_per_atom": 3.89, "band_gap_eV": 0.99, "gap_is_direct": false, "least_direct_gap_eV": 1.19, "density_g_per_cm3": 3.72, "volume_Å3_per_atom": 25.38, "magnetic_order": "none", "formation_energy_with_spin_orbit_eV_per_atom": -1.028, "band_gap_with_spin_orbit_eV": 0.98, "least_direct_gap_with_spin_orbit_eV": 1.19, "dimensions_of_bonding": 3, "is_polar": false, "nearest_neighbours_Å": {"V–S": 2.18, "Au–S": 2.45, "K–S": 3.21}, "neighbours": {"K": "8 S at 3.21 to 3.58 Å", "Au": "4 S at 2.45 Å and 2 V at 2.80 Å [AuS₄ tetrahedron, angles 97 to 117°]", "V": "4 S at 2.18 Å and 2 Au at 2.80 Å [VS₄ tetrahedron, angles 106 to 115°]", "S": "1 V at 2.18 Å, 1 Au at 2.45 Å (V–S–Au 74°) and 4 K at 3.21 to 3.58 Å"}, "shortest_distances_of_other_pairs_Å": {"K–Au": 3.85, "K–V": 3.85}, "lowest_mixture_of_other_formulas": [{"formula": "K3VS4", "space_group": "Pnma", "share_of_atoms": 0.667, "formation_energy_eV_per_atom": -1.392, "structure_is_from": "the Materials Project"}, {"formula": "AuS", "space_group": "C2/m", "share_of_atoms": 0.167, "formation_energy_eV_per_atom": -0.089, "structure_is_from": "our own calculations"}, {"formula": "AuVS2", "space_group": "P6_3/mmc", "share_of_atoms": 0.167, "formation_energy_eV_per_atom": -0.844}], "energy_above_that_mixture_meV_per_atom": 58}, "notes_on_the_results": {"notes": ["Through its 4 S, Au shares edges with 2 V. Through its 4 S, V shares edges with 2 Au. That count leaves out K.", "No moments survive from a start with parallel spins.", "The band gap is indirect, from a point near k = (0.53, 0.12, 0) to Γ. The least direct gap lies at a point near k = (0.53, 0.17, 0). Here k is in the reciprocal axes of the conventional cell.", "At its size, the gap in r²SCAN+rVV10 is typically 20 to 40% too narrow, by our tests, and can be under half the real one."], "on_the_method": {"known_error": "On compounds with a large volume per atom in our tests, it missed measured formation enthalpies by 0.06 eV per atom and volumes by 1.7% on average. Its competing phases and elements may have used any of our builds. Put on one zero, their energies agreed within 0.13 meV per atom in nine of ten, but about one magnetic run in fifty ended in another state."}}, "run_times": {"relaxation_and_ground_state": ["The learned potential PET-OMat, first guess at the structure, which DFT may not use (16 atoms): 6 s on 4 vCPUs (AMD EPYC).", "r²SCAN+rVV10 single point, 2 runs (16 atoms, 20 k-points): 12 s and 31 s (spin-polarised) on 4 vCPUs (Intel Xeon).", "r²SCAN+rVV10 single point (16 atoms, 120 k-points): 11 s on 16 vCPUs (Intel Xeon).", "r²SCAN+rVV10 relaxation (16 atoms, 20 k-points, 6 steps): 16 s on 16 vCPUs (Intel Xeon).", "r²SCAN+rVV10 single point with band energies (16 atoms, 20 k-points, bands at 42 k-points): 15 s on 16 vCPUs (Intel Xeon).", "r²SCAN+rVV10 single point with band energies, 2 runs (16 atoms, 20 k-points): 12 s (bands at 15 k-points) and 19 s (bands at 16 k-points) on 4 vCPUs (Intel Xeon).", "r²SCAN+rVV10+SOC single point with band energies (16 atoms, 20 k-points, bands at 11 k-points): 12 s on 16 vCPUs (Intel Xeon).", "Together these used 20 vCPU-minutes."]}}